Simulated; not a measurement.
{"film": "amorphous In–Sb oxide (In:Sb = 5:1)", "defect": "one added H", "series": "Added H atoms in amorphous In–Sb oxide (In:Sb = 5:1), from site to site", "method": "Plane-wave PAW DFT in our DFT code, at the one k-point (¼, ¼, ¼) and at the film's own fixed lattice. r²SCAN found the structures, with the middle of a smooth cutoff at 330 eV in the searches and then at 540 eV. HSE06, DD-PBE0 and HISS are single points at those structures, at 510 eV. DD-PBE0 has 1/ε∞ = 0.25 of exact exchange, by the film's calculated ε∞, and HISS is a double range-separated hybrid. An even number of electrons was relaxed without spin, and then tested for a lower magnetic state in r²SCAN, but in the hybrids only at saddles with a narrow gap. \"HSE06, relaxed\" is no single point, but has each structure converged again in HSE06. At each charge DFT relaxed starting structures about the site, and for a full shell that stayed there a learned potential proposed more. The lowest form at the site was taken, which needn't be the lowest in the cell. Where hops were searched, it then settled, step by step, into any lower minimum that it reaches with its electrons kept, either over less than 0.2 eV or, if that minimum is no hop away, by a way no higher than its lowest hop. Values are for the settled form unless they say otherwise. H was searched throughout one sphere, of radius 3.5 Å about an O, so its forms lie at different places. At +1 it's a hydroxyl. At −1 it was searched as H⁻ on metal, and separately as a hydroxyl beside two electrons that metals trap within 4.2 Å of the H, and a level takes the lower of those in each method unless it says otherwise. That second search mostly began by drawing two metals together as the O between them made way, or by making room for a lone pair on any Sn, Sb or Ge. It had no learned potential, hops or settling, so how fast its form arises is unknown, and charge 0 wasn't started from it. A hop moves an O or H by over 1.5 Å to another site, or changes what an H is bonded to. It keeps any trapped electrons at every minimum and saddle on its way, and in r²SCAN has a barrier back of at least 0.15 eV. Its barrier is r²SCAN's highest saddle over the start, with no zero-point energy or correction for images. Where it has several, those within 0.1 eV of that one were tested too, and some lower ones, as where its prefactor is large. Its rate adds the waiting time over any of them that lengthens the wait by a quarter or more in some method. An untested one may still be the slowest. A rate is along that one way, and counts no time in any minimum but the start. A hop's end may fall further. A single hop may be undone, so these aren't the activation energies of diffusion. Climbing-image nudged elastic bands (NEBs) ran towards the likeliest neighbouring minima. A saddle was sought at each hump, and any that converged was relaxed down both sides, until saddles, or NEBs with no hump, joined the two ends, or a few rounds had run. The lowest hops found are given, with each sort of end in turn. Rates are from harmonic transition-state theory with quantum modes and no thermal expansion, times Skodje and Truhlar's tunnelling factor for a parabolic barrier. A prefactor is one saddle's rate divided by exp(−barrier/kT), so it includes the zero-point energy, which the barrier leaves out. Every method's rate has r²SCAN's prefactor, in which any other mode within 15 cm⁻¹ of zero counts as 15. The modes are the whole cell's, at the lower cutoff. Structures and charges are r²SCAN's. A metal counts as bonded to O and to H within 2.65 and 2.45 Å for In and 2.55 and 2.25 Å for Sb. A bond to O is broken or made if it passes that by 0.15 Å on both sides. Coordinates are in Å from the O, the vacant site, the H or the middle of two H.", "film's_making": "The film is modelled by 6 cubic and periodic cells of 160 atoms, with no surface and no hydrogen of their own. They're fully oxidised (In at +3, Sb at +5), so no cation dopes them, and they have no carriers. A learned potential cooled each from a melt, at 30 K/ps from 1,900 to 700 K, at no pressure. Its cations began mixed at random, and cells so small can't show whether they would separate. 4 more of this film's cells were dropped for an O–O bond. r²SCAN relaxed the cells to zero pressure, though a cube keeps a shear stress, mostly of 1 to 2 GPa, and aged them: it put a vacancy (neutral, and +2) or a proton at each O, or a hydride beside each metal atom, relaxed, undid that and relaxed again, and kept forms that were over 0.04 eV lower with no O–O or metal–metal bond. A wider search can still find lower ones. A sputtered or ALD film isn't made so, and its structure may differ.", "known_errors": "A random sample of defects was repeated, across some tens of amorphous oxides of In or Sn with various other cations. At the same structures, 55 r²SCAN barriers differed in VASP by 0.04 eV (root mean square; 5% of their mean). Against the RPA at the same structures, 227 barriers differed by 14% of their mean in r²SCAN, 8% in HSE06, 7% in DD-PBE0 and 18% in HISS (root mean squares). On average r²SCAN's were 7% lower, and HISS's 7% higher. The following tests are of the same methods in amorphous In–Ga–Zn oxides, and not in this film. At 34 sites r²SCAN's search was repeated with twice the effort and another seed. Of their 50 lowest barriers, 37 stayed within 0.05 eV. The rest moved by a median of 24%, and three several-fold, mostly as the defect began in another form. At the full cutoff and with opposite finite differences, 12 hops' r²SCAN prefactors moved by 0.08 of a decade (root mean square; 20%), but the harmonic approximation itself wasn't tested. Converged again in cells eight times as large, in r²SCAN at the lower cutoff, 61 barriers moved by 0.10 eV (root mean square; 12% of their mean), and most where the defect rearranges the film widely. Nine more had saddles whose filled level lay over r²SCAN's conduction edge or within 0.3 eV of it, and at least four of those ionised. Even with their electrons kept at the defect, the nine fell by 25% on average (17% in HSE06 at those structures), and two by over 75%. ", "lab_check": "Nothing that this method gives for defects in this film has been checked against measurements. Against six measured amorphous oxides with Sn or Mg, HSE06's gaps were on average 31% too narrow, and HISS's and DD-PBE0's 12 and 15% off (root mean squares). What follows is of the same method in oxides of In, Ga and Zn alone. We found no measurement of single hops in a film, or of H⁻'s, so only H⁺'s long-range diffusion was tested. For H⁺ in crystalline In₂O₃, HSE06's diffusivity at 450 °C was 6 times the measured one, within our bar of 30 times, but its activation energy was 44% (0.21 eV) too high, which misses our bar of 25%. In amorphous InGaZnO₄, HSE06's diffusivity (a geometric mean of eight cells) was off from four measured ones by a factor of 12 (from the logarithms' root mean square), within the bar of 30, being about 12 times too low at 100 °C and 19 times too high at 400. Its activation energy was 54% (0.44 eV) over the slope through those four, which misses the bar of 25%, and the other methods' were 46 to 68% over. The search was widened after the first comparison, in which HSE06 had a factor of 14 and 61%. The four are from one study, by way of a later paper's figure, of films rich in H whose ratio we took to be 1:1:1, and don't lie on one line: deuterium's slope up to 200 °C is 0.89 eV, and H's from 300 °C is 1.29. In crystalline ZnO, where we set no bar as measured slopes disagree, HSE06's diffusivity at 300 °C was about 85 times two measured ones, which traps may lower. Models of films' anneals and transistors' drift that were built on like calculations have missed their tests against measurements.", "cell": {"atoms": "In50 Sb10 O100", "side_Å": 12.8, "film's_density_g/cm³": 6.74}, "site": "cell 3, site 106, an O that was chosen at random, apart from its cell's others", "charges": [{"charge": "+1", "start": {"hydrogen_is": "a hydroxyl", "hydrogen": [{"nearest_O_Å": 0.989, "next_O_Å": 1.79, "between_those_O_Å": 2.78, "nearest_O's_metals": "Sb at 2.01 Å (6 O), In at 2.23 Å (6 O)", "Bader_charge_e": 0.61}]}, "search": "36 relaxations at neighbouring places, 39 NEBs and 43 saddles", "hops": [{"hop": "the proton moves to another O", "saddles_on_the_way": 1, "H_moves_Å": [2.9], "film's_change": {"furthest_move": "In by 0.22 Å"}, "saddle": {"its_unstable_mode_moves_most": "H", "hydrogen": [{"nearest_O_Å": 1.183, "next_O_Å": 1.28, "between_those_O_Å": 2.46, "nearest_O's_metals": "Sb at 1.97 Å (6 O), In at 2.17 Å (6 O)", "Bader_charge_e": 0.61}], "atoms_within_3.5_Å_of_the_moving_H_xyz": "H 0.00 0.00 0.00; O 1.18 0.09 0.05; O -1.28 0.04 0.08; Sb 1.45 1.75 -0.99; O 0.00 -2.49 0.00; In -1.27 1.73 1.29; In -1.31 -1.54 1.49; O 0.28 0.96 -2.38; O 0.05 2.65 -0.02; In 2.08 -1.79 -0.56; O -0.05 0.56 2.77; In -1.77 1.17 -2.41", "imaginary_wavenumber_cm⁻¹": 757}, "end": {"hydrogen_is": "a hydroxyl", "hydrogen": [{"nearest_O_Å": 0.974, "next_O_Å": 2.34, "between_those_O_Å": 2.89, "nearest_O's_metals": "In at 2.17 Å (5 O), In at 2.22 Å (6 O), In at 2.52 Å (6 O)", "Bader_charge_e": 0.58}]}, "end_over_the_start_eV": {"r²SCAN": 0.47, "HSE06": 0.46, "DD-PBE0": 0.46, "HISS": 0.47}, "barrier_eV": {"r²SCAN": 0.78, "HSE06": 0.7, "DD-PBE0": 0.71, "HISS": 0.7, "HSE06, relaxed": 0.71}, "barrier's_range_across_methods": {"eV": 0.08, "percent_of_their_mean": 12}, "zero-point_change_eV": -0.08, "rates": {"100 °C": {"prefactor_THz": 54.0, "log10_of_the_rate_per_second": {"r²SCAN": 3.2, "HSE06": 4.2, "DD-PBE0": 4.1, "HISS": 4.3, "HSE06, relaxed": 4.2}, "range_in_decades": 1.1, "H's_rate_over_D's": 3.8}, "250 °C": {"prefactor_THz": 22.0, "log10_of_the_rate_per_second": {"r²SCAN": 5.8, "HSE06": 6.6, "DD-PBE0": 6.5, "HISS": 6.6, "HSE06, relaxed": 6.5}, "range_in_decades": 0.8, "H's_rate_over_D's": 2.6}, "400 °C": {"prefactor_THz": 14.0, "log10_of_the_rate_per_second": {"r²SCAN": 7.3, "HSE06": 7.9, "DD-PBE0": 7.8, "HISS": 7.9, "HSE06, relaxed": 7.8}, "range_in_decades": 0.6, "H's_rate_over_D's": 2.1}}, "notes": ["At the end, relaxing in HSE06 led to another structure, with a move of 0.5 Å, so that has no value."]}, {"hop": "the proton moves to another O", "saddles_on_the_way": 1, "H_moves_Å": [2.8], "film's_change": {"furthest_move": "O by 0.80 Å", "move_over_0.5_Å": "2 O", "bonds_made": "1 Sb–O"}, "saddle": {"its_unstable_mode_moves_most": "H", "hydrogen": [{"nearest_O_Å": 1.062, "next_O_Å": 1.48, "between_those_O_Å": 2.43, "nearest_O's_metals": "Sb at 2.00 Å (5 O), In at 2.25 Å (6 O), In at 2.59 Å (6 O)", "Bader_charge_e": 0.64}], "atoms_within_3.5_Å_of_the_moving_H_xyz": "H 0.00 0.00 0.00; O -0.36 -0.98 0.16; O 1.07 0.96 0.34; In 2.18 -0.76 -0.29; In -1.66 -0.41 1.91; O 0.00 1.80 -2.04; O -2.46 1.08 0.65; Sb -1.59 -2.30 -0.71; Sb 1.19 2.62 -0.67; O 1.91 -0.79 -2.30; O 2.40 -0.99 1.89; O -0.40 1.48 2.97; O -0.16 -1.60 2.97; O -2.77 -1.80 0.76; O -0.10 -2.88 -1.81; O -0.28 3.48 0.22", "imaginary_wavenumber_cm⁻¹": 238}, "end": {"hydrogen_is": "a hydroxyl", "hydrogen": [{"nearest_O_Å": 0.98, "next_O_Å": 2.21, "between_those_O_Å": 3.15, "nearest_O's_metals": "Sb at 2.10 Å (6 O), In at 2.32 Å (6 O), In at 2.51 Å (6 O)", "Bader_charge_e": 0.61}]}, "end_over_the_start_eV": {"r²SCAN": 0.54, "HSE06": 0.55, "DD-PBE0": 0.56, "HISS": 0.66, "HSE06, relaxed": 0.45}, "barrier_eV": {"r²SCAN": 0.91, "HSE06": 0.82, "DD-PBE0": 0.83, "HISS": 0.8, "HSE06, relaxed": 0.73}, "barrier's_range_across_methods": {"eV": 0.17, "percent_of_their_mean": 21}, "zero-point_change_eV": -0.06, "rates": {"100 °C": {"prefactor_THz": 74.0, "log10_of_the_rate_per_second": {"r²SCAN": 1.6, "HSE06": 2.8, "DD-PBE0": 2.7, "HISS": 3.1, "HSE06, relaxed": 3.9}, "range_in_decades": 2.3, "H's_rate_over_D's": 2.0}, "250 °C": {"prefactor_THz": 46.0, "log10_of_the_rate_per_second": {"r²SCAN": 4.9, "HSE06": 5.8, "DD-PBE0": 5.7, "HISS": 6.0, "HSE06, relaxed": 6.6}, "range_in_decades": 1.7, "H's_rate_over_D's": 1.7}, "400 °C": {"prefactor_THz": 35.0, "log10_of_the_rate_per_second": {"r²SCAN": 6.8, "HSE06": 7.4, "DD-PBE0": 7.4, "HISS": 7.6, "HSE06, relaxed": 8.0}, "range_in_decades": 1.3, "H's_rate_over_D's": 1.5}}}, {"hop": "the proton moves to another O", "saddles_on_the_way": 1, "H_moves_Å": [2.7], "film's_change": {"furthest_move": "O by 0.46 Å", "bonds_broken": "1 In–O", "bonds_made": "1 In–O"}, "saddle": {"its_unstable_mode_moves_most": "H", "hydrogen": [{"nearest_O_Å": 1.185, "next_O_Å": 1.3, "between_those_O_Å": 2.35, "nearest_O's_metals": "In at 2.09 Å (4 O), Sb at 2.16 Å (6 O), In at 2.31 Å (6 O)", "Bader_charge_e": 0.6}], "atoms_within_3.5_Å_of_the_moving_H_xyz": "H 0.00 0.00 0.00; O -0.23 0.58 -1.01; O 0.79 0.04 1.04; Sb 1.12 1.78 0.16; In 1.73 -1.83 0.55; O -0.44 -2.35 0.99; O -0.34 2.58 1.09; O 2.44 1.01 -1.05; O -2.52 -0.03 1.33; In -2.17 1.20 -1.50; In 1.23 -0.19 -2.62; O 1.75 -1.84 -1.48; In -1.72 1.61 2.28; In -1.73 -1.56 2.56", "imaginary_wavenumber_cm⁻¹": 1140}, "end": {"hydrogen_is": "a hydroxyl", "hydrogen": [{"nearest_O_Å": 0.984, "next_O_Å": 2.1, "between_those_O_Å": 3.08, "nearest_O's_metals": "In at 2.15 Å (5 O), Sb at 2.20 Å (6 O), In at 2.47 Å (6 O)", "Bader_charge_e": 0.62}]}, "end_over_the_start_eV": {"r²SCAN": 0.65, "HSE06": 0.69, "DD-PBE0": 0.69, "HISS": 0.77}, "barrier_eV": {"r²SCAN": 1.1, "HSE06": 1.09, "DD-PBE0": 1.1, "HISS": 1.18, "HSE06, relaxed": 1.09}, "barrier's_range_across_methods": {"eV": 0.1, "percent_of_their_mean": 9}, "zero-point_change_eV": -0.1, "rates": {"100 °C": {"prefactor_THz": 790.0, "log10_of_the_rate_per_second": {"r²SCAN": 0.0, "HSE06": 0.2, "DD-PBE0": 0.1, "HISS": -1.1, "HSE06, relaxed": 0.2}, "range_in_decades": 1.3, "H's_rate_over_D's": 5.1}, "250 °C": {"prefactor_THz": 220.0, "log10_of_the_rate_per_second": {"r²SCAN": 3.7, "HSE06": 3.8, "DD-PBE0": 3.7, "HISS": 2.9, "HSE06, relaxed": 3.9}, "range_in_decades": 0.9, "H's_rate_over_D's": 2.9}, "400 °C": {"prefactor_THz": 120.0, "log10_of_the_rate_per_second": {"r²SCAN": 5.8, "HSE06": 5.9, "DD-PBE0": 5.8, "HISS": 5.2, "HSE06, relaxed": 5.9}, "range_in_decades": 0.7, "H's_rate_over_D's": 2.3}}, "notes": ["At the end, relaxing in HSE06 led to another structure, with a move of 0.5 Å, so that has no value."]}]}, {"charge": "−1", "start": {"hydrogen_is": "H on metal", "hydrogen": [{"nearest_O_Å": 2.388, "its_metals": "Sb at 1.76 Å (5 O)", "Bader_charge_e": -0.43}]}, "search": "22 relaxations at neighbouring places, 8 NEBs and 15 saddles", "ionising": "It can give electrons to the conduction band, as it becomes a hydroxyl. In r²SCAN the lowest such way found has its top 0.88 eV over the start. That is only an upper bound, and has no rate, since the band lies well over its true edge at this k-point.", "hops": "None with a converged saddle and its electrons trapped all the way was found within about 2.5 eV, which doesn't show that there is none."}], "note_on_the_runs": "A run of rough relaxations has up to four, with the time of all and the steps of the longest.", "run_times": ["rough r²SCAN relaxations of a search, in our DFT code, 16 runs (161 atoms): 140 to 2,133 s each on 4 vCPUs (AMD EPYC, Intel Xeon).", "rough r²SCAN bands, with their saddles and descents, in our DFT code, 47 runs (161 atoms): 333 to 8,223 s each on 4 vCPUs (AMD EPYC, Intel Xeon).", "r²SCAN saddle search and single point, in our DFT code, 4 runs (161 atoms): 616 to 1,098 s each on 8 vCPUs (Intel Xeon).", "single points in HSE06, DD-PBE0, HISS, with the search for lower states, in our DFT code, 6 runs (161 atoms): 601 to 1,179 s each on 16 vCPUs (AMD EPYC, Intel Xeon).", "HSE06 saddle search and single point, in our DFT code, 3 runs (161 atoms): 878 to 3,238 s each on 16 vCPUs (AMD EPYC, Intel Xeon).", "r²SCAN relaxation and single point, in our DFT code, 3 runs (161 atoms): 507 to 695 s each on 8 vCPUs (Intel Xeon).", "HSE06 relaxation and single point, in our DFT code, 3 runs (161 atoms): 925 to 1,194 s each on 16 vCPUs (Intel Xeon).", "the whole cell's rough r²SCAN force constants, by finite differences, in our DFT code, 4 runs (161 atoms): 178 to 208 s each on one H100."]}